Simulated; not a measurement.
{"formula": "BiMnOsO6", "space_group": "P4_2nm", "property": "magnetic ground state among collinear orders", "method": {"name": "r²SCAN+U (U = 1.7 eV on Mn)", "program": "dft", "known_error": "On oxides and halides with a U in our tests, it told rightly whether a magnet has a net moment or is an antiferromagnet in 158 of 184, missed measured ordered moments by 0.3 μB on average, and gave an order to 10 of 11 that really have none. Its competing phases and elements may have used any of our builds. Put on one zero, their energies agreed within 0.13 meV per atom in nine of ten, but about one magnetic run in fifty ended in another state."}, "notes": ["The moments are spins alone, and a site's is that within a sphere whose radius is about 0.4 of its atom's shortest bond. That holds only a third to three quarters of a 4d or 5d ion's spin.", "A label such as O1 counts that element's sites, in the structure's order.", "The values with spin–orbit coupling rest on a further run, with no atom moved and the spins started along c. All the others leave it out.", "The polarisation is averaged over about 0.1 eV.", "Moments that are too large can reverse the polarisation's sign, as they do in iron.", "The magnetic orders were compared without spin–orbit coupling, which is strong on Os, and can change which is lowest."], "caution": "Some of these results are doubtful; see the notes after them.", "structure": {"cell": {"a": 4.814, "c": 9.799}, "sites": [["Bi", "2a", 0, 0, 0], ["Mn", "2a", 0, 0, 0.3322], ["Os", "2a", 0, 0, 0.6669], ["O", "4c", 0.1768, 0.1768, 0.5124], ["O", "4c", 0.1932, 0.1932, 0.8061], ["O", "4c", 0.2228, 0.2228, 0.1722]], "relaxed_in": "r²SCAN+U (U = 1.7 eV on Mn)", "starting_structure": "a calculated one from the Alexandria database"}, "values": {"magnetic_order": "ferrimagnetic", "kind_of_order_is_decided_in_this_method": false, "net_moment_μB_per_formula_unit": 1.0, "magnetisation_T": 0.1, "site_moments_μB": {"Mn": [4.07, -4.07], "Os": [0.54, 0.49], "O1": [0.05, -0.01], "O2": 0.05}, "spin_polarisation_at_fermi_level_percent": 97, "with_spin_orbit": {"sizes_of_spin_moments_μB": {"Mn": 4.06, "Os": 0.43}, "net_spin_moment_μB_per_formula_unit": 0.86}, "without_it_on_the_same_k_points": {"sizes_of_spin_moments_μB": {"Mn": 4.07, "Os": 0.51}, "net_spin_moment_μB_per_formula_unit": 1.0}, "list_of_orders": [{"order": "the ground state's order (spins opposed in half of the Mn–Os pairs at 3.27 Å, half at 3.77 Å and none of the Mn–Mn pairs at 4.82 Å)", "energy_meV_per_magnetic_atom": -18.8}, {"order": "Mn opposed to Os (spins opposed in all of the Mn–Os pairs at 3.27 Å, all at 3.77 Å and none of the Mn–Mn pairs at 4.82 Å) (0.4 μB on Os)", "energy_meV_per_magnetic_atom": -16.8}, {"order": "spins opposed in none of the Mn–Os pairs at 3.27 Å, half at 3.77 Å and half of the Mn–Mn pairs at 4.82 Å (0.4 μB on Os)", "energy_meV_per_magnetic_atom": -8.2}, {"order": "parallel spins (0.6 μB on Os)", "energy_meV_per_magnetic_atom": 0}]}, "ground_state": {"method": "r²SCAN+U", "program": "dft", "energy_above_hull_meV_per_atom": 102}, "notes_on_the_results": {"notes": ["By their coarse meshes of k-points, the list's energies can be several meV off.", "The magnetic order is undecided, since the lowest states are too close to rank with confidence. One of them has a net moment of 4.0 μB per formula unit, and the values are for another. Spins are opposed in half of the Mn–Os pairs at 3.28 Å and in half at 3.77 Å. The pairs that O bridges at over 140° are Mn–O–Os at 3.77 Å (141°), half opposed.", "This is the lowest state found from 15 collinear starts. The list's distances and energies, per Mn or Os atom, are from rougher runs with fewer k-points, on the structure relaxed from parallel spins. With the two compared states relaxed and with the full k-points, this state lies 23 meV per Mn or Os atom below parallel spins. The list leaves out further states, from −6.6 up.", "In its magnetic order, a distortion shifts atoms by up to 0.01 Å, which is averaged out in the structure that is given. Before that averaging, half of Mn has 6 O (2 at 2.11, 2 at 2.12 and 2 at 2.18 Å) and half has 6 O (2 at 2.10, 2 at 2.15 and 2 at 2.18 Å).", "The electrons with a U may settle in several states, and this is the lowest that a search found in this cell.", "The minority spin has a gap of 0.17 eV, with the Fermi level within 0.05 eV of its lower edge.", "The crystal comes out as a metal with its U, which suits insulators: a U favours moments, and an order of charges or orbitals that would open a gap can be missed.", "Spin–orbit coupling takes the ground state's density of states at the Fermi level from 0.20 to 0.26 per eV per atom."]}}